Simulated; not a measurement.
{"formula": "Ba3NiTa2O9", "space_group": "P-3m1", "property": "effective masses", "method": {"name": "r²SCAN+U without spin–orbit coupling or phonons, as the bare bands' conductivity masses, averaged over each edge's carriers at 300 K", "program": "The DFT code and BoltzTraP2 26.3.1", "known_error": "We have no test on magnets, whose masses depend strongly on the functional and the U."}, "notes": ["A carrier's mass is the harmonic mean over directions.", "The distance to the next band is the least at one k-point, among the states within 0.1 eV of the edge.", "The masses are averaged over magnetic domains.", "Spin–orbit coupling on its heavy atoms can change the masses markedly.", "The moments are held in their order, which a real crystal may have lost at 300 K. Another order, even of nearly the same energy, can halve or double a heavy mass.", "These masses can depend strongly on the U, and with the same U two codes differed by a quarter in one of our tests. Real carriers in such a crystal may hop as small polarons, which are left out.", "The remaining notes are on the crystal's structure and ground state.", "In our tests on oxides of divalent Mn or Ni, the gap in r²SCAN with a U was mostly too narrow, by up to 1.8 eV.", "With spin–orbit coupling a gap in r²SCAN+U is usually too narrow, so it needn't be nearer the real one than the gap without.", "r²SCAN+U can choose the wrong magnetic order, or give one to a crystal that really has none."], "values": {"electron_mass_mₑ": 1.2, "electron_masses_by_direction_mₑ": {"in the ab plane": 1.0, "along c": 2.0}, "electron_density_of_states_mass_mₑ": 1.2, "effective_density_of_conduction_states_at_300_K_per_cm3": 3.1e+19, "distance_to_the_next_conduction_band_of_its_spin_eV": 0.1, "hole_mass_mₑ": 1.3, "hole_masses_by_direction_mₑ": {"in the ab plane": 1.3, "along c": 1.4}, "hole_density_of_states_mass_mₑ": 4.1, "effective_density_of_valence_states_at_300_K_per_cm3": 2.1e+20, "distance_to_the_next_valence_band_of_its_spin_eV": 0.01}, "structure": {"cell": {"a": 5.764, "c": 7.09}, "sites": [["Ba", "1a", 0, 0, 0], ["Ba", "2d", "1/3", "2/3", 0.3387], ["Ni", "1b", 0, 0, 0.5], ["Ta", "2d", "1/3", "2/3", 0.8233], ["O", "3e", 0.5, 0, 0], ["O", "6i", 0.1715, 0.8285, 0.6751]], "relaxed_in": "r²SCAN+U (U = 2.4 eV on Ni)", "starting_structure": "a measured one from the Crystallography Open Database"}, "ground_state": {"method": "r²SCAN+U", "program": "dft", "energy_above_hull_meV_per_atom": 0, "magnetic_order": "antiferromagnetic"}, "notes_on_the_results": {"notes": ["The magnetic cell is twice as large as the crystal's primitive cell. That folds the bands, so the next band can be the same one, brought from another wavevector."]}, "run_times": {"this_property": ["r²SCAN+U single point with band energies, 5 runs (30 atoms, 144 k-points, spin-polarised): from 35 s (bands at 40 k-points) to 2.7 min (bands at 320 k-points) on 16 vCPUs (AMD EPYC), summing to 8.9 min.", "BoltzTraP2, band interpolation and Boltzmann transport (30 atoms, 32 bands, 555 irreducible k-points): 10 s on 4 vCPUs (Intel Xeon).", "Together these used 2.4 vCPU-hours."]}}